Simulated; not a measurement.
{"material": "Cu(111) on VSi₂(11−21) (C40 structure)", "family": "metal films on silicides and a germanide", "design": {"metal": "Cu(111)", "substrate": "VSi2(11-21)"}, "interface": "Cu(111) on VSi₂(11−21) (C40 structure)", "metal_structure": "fcc", "model": "A clean film on a clean face, at 0 K. It is strained to a common cell with at least six of its atoms to a layer, and never to a smaller one or a multiple of that, even where the two lattices match, so it usually meets the face at many different sites. The work of adhesion is the work to part them, or twice the metal's surface energy if that is less. The contact angle follows from it by the Young–Dupré equation.", "method": "r²SCAN+rVV10 with PAW at 450 eV, in the DFT code. The learned potential PET-MAD searched for the face's reconstruction and the film's placing, and DFT relaxed the lowest that it found, with the ceramic's lower half held and the film's outer layers rigid. There is no dipole correction. Each material's crystal and surface energy, and an insulator's band edges, were calculated once beforehand, and aren't among this design's timed runs.", "check_against_measurements": {"summary": "No measurement of wetting was found for these crystals, so the values are unchecked. On insulating oxides and halides, the same method's changes were 0.73 J/m² off, against 0.84 for predicting none.", "properties": {}}, "known_limit": "The work to part is the strained film's, while the metal's surface energy is the unstrained one. The contact angle, the cap on the work of adhesion and any interface energy therefore mix the two, and may be biased where the strain changes the film's area by over 5%, as it does in this cell. The size of that bias wasn't calculated.", "work_of_adhesion_J_per_m2": 3.31, "work_to_part_J_per_m2": 3.31, "work_to_part_before_sides_relax_J_per_m2": 3.46, "work_to_part_by_PET_MAD_J_per_m2": 2.92, "given_back_as_sides_relax_J_per_m2": {"film": 0.11, "ceramic": 0.04}, "contact_angle_degrees": 38, "metal_surface_energy_J_per_m2": 1.85, "ceramic_surface_energy_mean_of_both_faces_J_per_m2": 2.32, "first_layer_above_highest_ceramic_atom_angstrom": 1.81, "first_layer_to_nearest_ceramic_atom": {"Cu–Si": {"least_angstrom": 2.39, "mean_angstrom": 2.44, "film_atoms": 9, "film_atoms_near_the_least": 9, "near_means_within_angstrom": 0.35}, "Cu–V": {"least_angstrom": 2.52, "mean_angstrom": 2.8, "film_atoms": 9, "film_atoms_near_the_least": 7, "near_means_within_angstrom": 0.35}}, "in_the_top_angstrom_of_a_cell_of_the_bare_face": "6 Si and 3 V", "area_angstrom2": 52.6, "film_principal_strains": [0.0369, 0.0261], "angle_as_laid_between_film_shortest_in_plane_bond_and_face_shortest_repeat_degrees": 0.0, "k_mesh": [4, 4, 1], "crystals": ["VSi₂ is indexed in P6422, with a = 4.522 Å, c = 6.320 Å, as DFT relaxed it. It started from the Crystallography Open Database's entry 1532198, which PET-MAD relaxed first."], "structure_relaxed_by_PET_MAD": {"cell_angstrom": [[-7.771, 0.0, 0.0], [-3.825, -6.765, 0.0], [0.0, 0.0, 26.02]], "elements": ["Si", "V", "Si", "Si", "Si", "V", "Si", "V", "Si", "Si", "V", "Si", "V", "Si", "Si", "Si", "V", "Si", "Si", "V", "Si", "V", "Si", "Si", "Si", "V", "Si", "Si", "V", "Si", "Si", "Si", "V", "Si", "V", "Si", "Cu", "Cu", "Cu", "Cu", "Cu", "Cu", "Cu", "Cu", "Cu", "Cu", "Cu", "Cu", "Cu", "Cu", "Cu", "Cu", "Cu", "Cu", "Cu", "Cu", "Cu", "Cu", "Cu", "Cu", "Cu", "Cu", "Cu", "Cu", "Cu", "Cu", "Cu", "Cu", "Cu", "Cu", "Cu", "Cu"], "positions_angstrom": [[-5.158, -2.202, 5.5], [-3.804, -4.466, 5.677], [-10.249, -6.677, 5.608], [-9.19, -3.807, 5.838], [-7.806, -6.336, 5.809], [-2.78, -1.728, 5.96], [-6.161, -4.355, 6.171], [-7.49, -2.092, 6.332], [-4.861, -6.68, 6.147], [-10.246, -5.252, 7.633], [-5.14, -0.741, 7.686], [-3.84, -2.975, 7.723], [-7.857, -4.631, 7.926], [-2.732, -0.155, 7.974], [-1.468, -2.354, 8.036], [-7.526, -0.596, 8.348], [-4.88, -5.114, 8.372], [-6.181, -2.867, 8.396], [-3.799, -1.465, 9.785], [-2.492, -3.718, 9.844], [-8.944, -5.928, 9.822], [-1.437, -0.885, 10.2], [-7.87, -3.163, 10.159], [-6.572, -5.354, 10.123], [-4.882, -3.582, 10.425], [-6.177, -1.339, 10.49], [-3.56, -5.883, 10.512], [-8.88, -4.464, 12.05], [-7.632, -6.693, 11.896], [-2.512, -2.112, 12.08], [-5.283, -6.112, 12.35], [-7.801, -1.696, 12.314], [-6.513, -3.892, 12.204], [-10.046, -6.525, 12.553], [-3.552, -4.306, 12.441], [-4.901, -2.073, 12.593], [-10.136, -5.028, 14.535], [-8.889, -2.858, 14.077], [-11.524, -7.152, 14.328], [-7.566, -5.052, 14.333], [-6.341, -2.694, 14.473], [-8.802, -7.265, 14.453], [-12.811, -4.921, 14.461], [-11.415, -2.752, 14.524], [-14.057, -7.261, 14.302], [-11.506, -5.766, 16.461], [-10.156, -3.502, 16.466], [-12.754, -8.048, 16.346], [-8.852, -5.77, 16.478], [-7.634, -3.528, 16.388], [-10.186, -7.978, 16.446], [-14.069, -5.782, 16.435], [-12.805, -3.482, 16.485], [-15.32, -8.005, 16.469], [-12.773, -6.518, 18.464], [-11.498, -4.263, 18.464], [-10.224, -2.008, 18.464], [-10.183, -6.518, 18.464], [-8.908, -4.263, 18.464], [-7.633, -2.008, 18.464], [-7.592, -6.518, 18.464], [-6.318, -4.263, 18.464], [-5.043, -2.008, 18.464], [-10.196, -5.015, 20.52], [-8.922, -2.76, 20.52], [-11.471, -7.27, 20.52], [-7.606, -5.015, 20.52], [-6.331, -2.76, 20.52], [-8.881, -7.27, 20.52], [-12.787, -5.015, 20.52], [-11.512, -2.76, 20.52], [-14.062, -7.27, 20.52]]}, "structure_relaxed_by_DFT": {"cell_angstrom": [[-7.771, 0.0, 0.0], [-3.825, -6.765, 0.0], [0.0, 0.0, 26.02]], "elements": ["Si", "V", "Si", "Si", "Si", "V", "Si", "V", "Si", "Si", "V", "Si", "V", "Si", "Si", "Si", "V", "Si", "Si", "V", "Si", "V", "Si", "Si", "Si", "V", "Si", "Si", "V", "Si", "Si", "Si", "V", "Si", "V", "Si", "Cu", "Cu", "Cu", "Cu", "Cu", "Cu", "Cu", "Cu", "Cu", "Cu", "Cu", "Cu", "Cu", "Cu", "Cu", "Cu", "Cu", "Cu", "Cu", "Cu", "Cu", "Cu", "Cu", "Cu", "Cu", "Cu", "Cu", "Cu", "Cu", "Cu", "Cu", "Cu", "Cu", "Cu", "Cu", "Cu"], "positions_angstrom": [[-5.158, -2.202, 5.5], [-3.804, -4.466, 5.677], [-10.249, -6.677, 5.608], [-9.19, -3.807, 5.838], [-7.806, -6.336, 5.809], [-2.78, -1.728, 5.96], [-6.161, -4.355, 6.171], [-7.49, -2.092, 6.332], [-4.861, -6.68, 6.147], [-10.246, -5.252, 7.633], [-5.14, -0.741, 7.686], [-3.84, -2.975, 7.723], [-7.857, -4.631, 7.926], [-2.732, -0.155, 7.974], [-1.468, -2.354, 8.036], [-7.526, -0.596, 8.348], [-4.88, -5.114, 8.372], [-6.181, -2.867, 8.396], [-3.801, -1.463, 9.794], [-2.491, -3.708, 9.88], [-8.945, -5.936, 9.825], [-1.442, -0.909, 10.219], [-7.866, -3.165, 10.184], [-6.576, -5.358, 10.142], [-4.884, -3.581, 10.403], [-6.183, -1.337, 10.482], [-3.576, -5.891, 10.507], [-8.866, -4.493, 12.073], [-7.645, -6.702, 11.882], [-2.49, -2.104, 12.127], [-5.296, -6.146, 12.368], [-7.772, -1.716, 12.335], [-6.467, -3.904, 12.212], [-10.055, -6.521, 12.521], [-3.572, -4.302, 12.416], [-4.894, -2.051, 12.554], [-10.142, -5.022, 14.507], [-8.894, -2.84, 14.117], [-11.519, -7.136, 14.312], [-7.584, -5.04, 14.289], [-6.328, -2.685, 14.435], [-8.815, -7.259, 14.427], [-12.82, -4.919, 14.437], [-11.428, -2.752, 14.492], [-14.062, -7.264, 14.284], [-11.509, -5.755, 16.422], [-10.156, -3.495, 16.418], [-12.756, -8.038, 16.315], [-8.852, -5.768, 16.429], [-7.627, -3.53, 16.338], [-10.189, -7.973, 16.404], [-14.078, -5.782, 16.387], [-12.809, -3.476, 16.439], [-15.33, -7.998, 16.424], [-12.772, -6.512, 18.404], [-11.498, -4.257, 18.404], [-10.223, -2.002, 18.404], [-10.182, -6.512, 18.404], [-8.907, -4.257, 18.404], [-7.632, -2.002, 18.404], [-7.592, -6.512, 18.404], [-6.317, -4.257, 18.404], [-5.042, -2.002, 18.404], [-10.196, -5.009, 20.46], [-8.921, -2.754, 20.46], [-11.47, -7.264, 20.46], [-7.605, -5.009, 20.46], [-6.33, -2.754, 20.46], [-8.88, -7.264, 20.46], [-12.786, -5.009, 20.46], [-11.511, -2.754, 20.46], [-14.061, -7.264, 20.46]]}, "run_times": ["search of a film's placings with PET-MAD (72 atoms): 51 s on 16 vCPUs (AMD EPYC).", "r²SCAN+rVV10 relaxation of a slab, 5 runs (36 to 72 atoms): 52 to 176 s each on 16 vCPUs (AMD EPYC, Intel Xeon)."]}